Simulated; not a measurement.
{"material": "Ir(001) on BeAl₂O₄(100) (olivine structure)", "family": "metal films on oxides and halides", "design": {"metal": "Ir(001)", "substrate": "BeAl2O4(100)"}, "interface": "Ir(001) on BeAl₂O₄(100) (olivine structure)", "metal_structure": "fcc", "model": "A clean film on a clean face, at 0 K. It is strained to a common cell with at least six of its atoms to a layer, and never to a smaller one or a multiple of that, even where the two lattices match, so it usually meets the face at many different sites. The work of adhesion is the work to part them, or twice the metal's surface energy if that is less. The contact angle follows from it by the Young–Dupré equation.", "method": "r²SCAN+rVV10 with PAW at 450 eV, in the DFT code. The learned potential PET-MAD searched for the face's reconstruction and the film's placing, and DFT relaxed the lowest that it found, with the ceramic's lower half held and the film's outer layers rigid. There is no dipole correction. Each material's crystal and surface energy, and an insulator's band edges, were calculated once beforehand, and aren't among this design's timed runs.", "check_against_measurements": {"summary": "The work of adhesion was compared with published wetting, mostly read at second hand (Harding 1970, Ogino 1973, Li 1992, Gladkikh 2015, and others). Nearly all is of liquid drops, whose works were divided by 0.78, the median ratio of the liquids' measured tensions to the calculated surface energies. On 46 pairs, changes were 0.73 J/m² off, against 0.84 for predicting none, but changes of substrate alone were no better than predicting none, and Fe, Co and Ni on silica came out about 1 J/m² too low. So the least change is supported only for a change of metal. A single contact angle, fitted to all pairs, does better, at 0.60. Pairs that reacted in the laboratory were left out, though some are allowed here, such as Ti on MgO. The angle was not scored, and the height and the barrier are unchecked. Three pairs that were found later, on Y₂O₃ and BaTiO₃, were missed by 0.4 to 0.6 J/m², and leave those figures nearly as they are. Only 16 of the listed crystals were compared, so the rest are unchecked, as are films of Sb, Bi and compounds.", "properties": {"work of adhesion": {"bar": "missed, with an error in a change of 0.73 J/m² where at most 0.45 was allowed, and 73% of signs right where 80% were needed", "least_change_taken_as_resolved": "0.8 J/m²"}}, "failed": {"a work of adhesion's change between two substrates": "an error in a change of 0.68 J/m², against a bar of 0.45 and 0.60 for predicting no change"}}, "work_of_adhesion_J_per_m2": 1.99, "work_to_part_J_per_m2": 1.99, "work_to_part_before_sides_relax_J_per_m2": 2.82, "work_to_part_by_PET_MAD_J_per_m2": 1.27, "contact_angle_degrees": 116, "metal_surface_energy_J_per_m2": 3.55, "ceramic_surface_energy_mean_of_both_faces_J_per_m2": 2.44, "first_layer_above_highest_ceramic_atom_angstrom": 1.82, "first_layer_to_nearest_ceramic_atom": {"Ir–Al": {"least_angstrom": 2.47, "mean_angstrom": 2.67}, "Ir–O": {"least_angstrom": 2.19, "mean_angstrom": 2.57}, "Ir–Be": {"least_angstrom": 3.14, "mean_angstrom": 3.38}}, "in_the_top_angstrom_of_a_cell_of_the_bare_face": "4 O, 1 Al and 1 Be", "area_angstrom2": 72.4, "film_principal_strains": [0.0076, -0.0229], "angle_as_laid_between_film_shortest_in_plane_bond_and_face_shortest_repeat_degrees": 0.0, "k_mesh": [5, 2, 1], "electron_barrier_with_HSE06_edges_eV": 5.26, "ceramic_HSE06_gap_on_its_mesh_eV": 8.39, "barrier_range_over_the_middle_atoms_eV": 0.56, "barrier_definition": "The bulk's HSE06 conduction edge, lined up on the electrostatic potential at the slab's middle atoms, less the slab's r²SCAN+rVV10 Fermi level. The range is the span of those atoms' line-ups. That span is between single sites of a thin, relaxed slab, and isn't the mean's error. In 173 test designs the innermost atoms alone moved the mean by at most about 0.25 eV.", "bulk_HSE06_and_r2SCAN_edges_seconds_on_16_CPUs": 66, "crystals": ["BeAl₂O₄ is indexed in Pnma, with a = 9.386 Å, b = 5.464 Å, c = 4.415 Å, as DFT relaxed it. It started from the Crystallography Open Database's entry 9005861, which PET-MAD relaxed first."], "structure_relaxed_by_PET_MAD": {"cell_angstrom": [[-5.464, 0.0, 0.0], [0.0, -13.246, 0.0], [0.0, 0.0, 26.859]], "elements": ["Al", "Al", "Al", "O", "O", "O", "O", "O", "O", "Be", "Be", "Be", "O", "O", "O", "O", "O", "O", "Al", "Al", "Al", "Al", "Al", "Al", "O", "O", "O", "O", "O", "O", "Be", "Be", "Be", "O", "O", "O", "O", "O", "O", "Al", "Al", "Al", "Al", "Al", "Al", "O", "O", "O", "O", "O", "O", "Be", "Be", "Be", "O", "O", "O", "O", "O", "O", "Al", "Al", "Al", "Al", "Al", "Al", "O", "O", "O", "O", "O", "O", "Be", "Be", "Be", "O", "O", "O", "O", "O", "O", "Al", "Al", "Al", "Ir", "Ir", "Ir", "Ir", "Ir", "Ir", "Ir", "Ir", "Ir", "Ir", "Ir", "Ir", "Ir", "Ir", "Ir", "Ir", "Ir", "Ir", "Ir", "Ir", "Ir", "Ir", "Ir", "Ir", "Ir", "Ir", "Ir", "Ir", "Ir", "Ir", "Ir", "Ir", "Ir", "Ir", "Ir", "Ir", "Ir", "Ir", "Ir", "Ir"], "positions_angstrom": [[-4.1, -4.686, 5.519], [-4.1, -0.27, 5.519], [-4.1, -9.101, 5.519], [-0.084, -5.501, 5.5], [-0.084, -1.085, 5.5], [-0.084, -9.916, 5.5], [-2.651, -5.5, 5.5], [-2.651, -1.085, 5.5], [-2.651, -9.916, 5.5], [-1.367, -4.747, 6.069], [-1.367, -0.331, 6.069], [-1.367, -9.162, 6.069], [-1.367, -7.661, 6.333], [-1.367, -3.246, 6.333], [-1.367, -12.077, 6.333], [-4.099, -7.681, 6.449], [-4.099, -3.266, 6.449], [-4.099, -12.097, 6.449], [-0.07, -6.652, 7.04], [-0.07, -2.237, 7.04], [-0.07, -11.068, 7.04], [-2.664, -6.652, 7.04], [-2.664, -2.237, 7.04], [-2.664, -11.068, 7.04], [-1.367, -5.509, 7.7], [-1.367, -1.093, 7.7], [-1.367, -9.924, 7.7], [-4.099, -5.653, 7.851], [-4.099, -1.238, 7.851], [-4.099, -10.069, 7.851], [-4.099, -8.529, 8.078], [-4.099, -4.114, 8.078], [-4.099, -12.945, 8.078], [-5.369, -7.742, 8.639], [-5.369, -3.327, 8.639], [-5.369, -12.158, 8.639], [-2.829, -7.742, 8.64], [-2.829, -3.327, 8.64], [-2.829, -12.158, 8.64], [-1.366, -8.807, 9.202], [-1.366, -4.392, 9.202], [-1.366, -13.223, 9.202], [-4.098, -6.592, 9.638], [-4.098, -2.164, 9.641], [-4.098, -11.016, 9.669], [-0.089, -5.54, 10.17], [-0.087, -1.108, 10.215], [-0.087, -9.958, 10.232], [-2.643, -5.541, 10.17], [-2.646, -1.109, 10.214], [-2.646, -9.958, 10.231], [-1.366, -6.321, 10.805], [-1.366, -1.9, 10.824], [-1.367, -10.745, 10.866], [-1.366, -7.875, 10.965], [-1.366, -3.451, 10.91], [-1.366, -12.301, 10.992], [-4.099, -7.69, 11.192], [-4.098, -3.246, 11.159], [-4.098, -12.098, 11.234], [-5.426, -8.839, 11.805], [-5.416, -4.421, 11.724], [-5.427, -0.036, 11.825], [-2.771, -8.837, 11.808], [-2.779, -4.422, 11.723], [-2.77, -0.037, 11.823], [-1.366, -5.467, 12.282], [-1.367, -1.132, 12.388], [-1.367, -9.9, 12.393], [-4.098, -5.392, 12.448], [-4.099, -1.02, 12.575], [-4.099, -9.788, 12.595], [-4.099, -6.873, 12.703], [-4.098, -2.552, 12.758], [-4.098, -11.317, 12.765], [-5.42, -7.53, 13.381], [-5.422, -3.354, 13.332], [-5.431, -12.055, 13.396], [-2.776, -7.531, 13.377], [-2.773, -3.354, 13.332], [-2.765, -12.055, 13.397], [-1.367, -6.483, 13.651], [-1.365, -2.333, 13.682], [-1.366, -10.986, 13.782], [-5.479, -9.764, 15.703], [-5.412, -7.157, 15.564], [-5.473, -4.428, 15.449], [-5.47, -1.775, 15.759], [-5.432, -12.434, 15.55], [-8.187, -9.765, 15.704], [-8.253, -7.158, 15.564], [-8.18, -4.428, 15.443], [-8.197, -1.776, 15.759], [-8.232, -12.435, 15.549], [-6.834, -11.07, 17.509], [-6.835, -8.391, 17.529], [-6.834, -5.737, 17.366], [-6.835, -3.135, 17.517], [-6.834, -0.423, 17.52], [-4.102, -11.072, 17.509], [-4.103, -8.408, 17.583], [-4.101, -5.751, 17.414], [-4.103, -3.136, 17.523], [-4.102, -0.416, 17.551], [-5.469, -9.739, 19.442], [-5.469, -7.09, 19.442], [-5.469, -4.44, 19.442], [-5.469, -1.791, 19.442], [-5.469, -12.388, 19.442], [-8.201, -9.739, 19.442], [-8.201, -7.09, 19.442], [-8.201, -4.44, 19.442], [-8.201, -1.791, 19.442], [-8.201, -12.388, 19.442], [-6.835, -11.064, 21.359], [-6.835, -8.414, 21.359], [-6.835, -5.765, 21.359], [-6.835, -3.116, 21.359], [-6.835, -0.466, 21.359], [-4.103, -11.064, 21.359], [-4.103, -8.414, 21.359], [-4.103, -5.765, 21.359], [-4.103, -3.116, 21.359], [-4.103, -0.466, 21.359]]}, "structure_relaxed_by_DFT": {"cell_angstrom": [[-5.464, 0.0, 0.0], [0.0, -13.246, 0.0], [0.0, 0.0, 26.859]], "elements": ["Al", "Al", "Al", "O", "O", "O", "O", "O", "O", "Be", "Be", "Be", "O", "O", "O", "O", "O", "O", "Al", "Al", "Al", "Al", "Al", "Al", "O", "O", "O", "O", "O", "O", "Be", "Be", "Be", "O", "O", "O", "O", "O", "O", "Al", "Al", "Al", "Al", "Al", "Al", "O", "O", "O", "O", "O", "O", "Be", "Be", "Be", "O", "O", "O", "O", "O", "O", "Al", "Al", "Al", "Al", "Al", "Al", "O", "O", "O", "O", "O", "O", "Be", "Be", "Be", "O", "O", "O", "O", "O", "O", "Al", "Al", "Al", "Ir", "Ir", "Ir", "Ir", "Ir", "Ir", "Ir", "Ir", "Ir", "Ir", "Ir", "Ir", "Ir", "Ir", "Ir", "Ir", "Ir", "Ir", "Ir", "Ir", "Ir", "Ir", "Ir", "Ir", "Ir", "Ir", "Ir", "Ir", "Ir", "Ir", "Ir", "Ir", "Ir", "Ir", "Ir", "Ir", "Ir", "Ir", "Ir", "Ir"], "positions_angstrom": [[-4.1, -4.686, 5.519], [-4.1, -0.27, 5.519], [-4.1, -9.101, 5.519], [-0.084, -5.501, 5.5], [-0.084, -1.085, 5.5], [-0.084, -9.916, 5.5], [-2.651, -5.5, 5.5], [-2.651, -1.085, 5.5], [-2.651, -9.916, 5.5], [-1.367, -4.747, 6.069], [-1.367, -0.331, 6.069], [-1.367, -9.162, 6.069], [-1.367, -7.661, 6.333], [-1.367, -3.246, 6.333], [-1.367, -12.077, 6.333], [-4.099, -7.681, 6.449], [-4.099, -3.266, 6.449], [-4.099, -12.097, 6.449], [-0.07, -6.652, 7.04], [-0.07, -2.237, 7.04], [-0.07, -11.068, 7.04], [-2.664, -6.652, 7.04], [-2.664, -2.237, 7.04], [-2.664, -11.068, 7.04], [-1.367, -5.509, 7.7], [-1.367, -1.093, 7.7], [-1.367, -9.924, 7.7], [-4.099, -5.653, 7.851], [-4.099, -1.238, 7.851], [-4.099, -10.069, 7.851], [-4.099, -8.529, 8.078], [-4.099, -4.114, 8.078], [-4.099, -12.945, 8.078], [-5.369, -7.742, 8.639], [-5.369, -3.327, 8.639], [-5.369, -12.158, 8.639], [-2.829, -7.742, 8.64], [-2.829, -3.327, 8.64], [-2.829, -12.158, 8.64], [-1.366, -8.807, 9.202], [-1.366, -4.392, 9.202], [-1.366, -13.223, 9.202], [-4.099, -6.595, 9.628], [-4.099, -2.163, 9.63], [-4.099, -11.014, 9.657], [-0.088, -5.542, 10.168], [-0.086, -1.11, 10.209], [-0.086, -9.957, 10.23], [-2.645, -5.542, 10.168], [-2.648, -1.11, 10.209], [-2.649, -9.957, 10.231], [-1.367, -6.326, 10.796], [-1.367, -1.901, 10.81], [-1.367, -10.746, 10.853], [-1.367, -7.876, 10.959], [-1.367, -3.451, 10.907], [-1.367, -12.302, 10.981], [-4.1, -7.691, 11.19], [-4.099, -3.249, 11.155], [-4.099, -12.1, 11.226], [-5.428, -8.839, 11.803], [-5.417, -4.426, 11.711], [-5.427, -0.039, 11.812], [-2.771, -8.838, 11.804], [-2.781, -4.426, 11.71], [-2.771, -0.039, 11.812], [-1.367, -5.469, 12.265], [-1.367, -1.138, 12.362], [-1.367, -9.903, 12.381], [-4.099, -5.394, 12.439], [-4.099, -1.028, 12.557], [-4.1, -9.797, 12.59], [-4.1, -6.876, 12.692], [-4.099, -2.556, 12.746], [-4.099, -11.33, 12.752], [-5.432, -7.532, 13.355], [-5.426, -3.362, 13.323], [-5.443, -12.078, 13.37], [-2.769, -7.534, 13.353], [-2.772, -3.362, 13.321], [-2.755, -12.078, 13.37], [-1.37, -6.47, 13.642], [-1.367, -2.334, 13.642], [-1.367, -10.993, 13.752], [-5.482, -9.753, 15.658], [-5.403, -7.15, 15.537], [-5.453, -4.433, 15.449], [-5.473, -1.762, 15.7], [-5.421, -12.416, 15.528], [-8.18, -9.752, 15.658], [-8.262, -7.15, 15.538], [-8.181, -4.437, 15.437], [-8.189, -1.764, 15.699], [-8.239, -12.416, 15.528], [-6.831, -11.065, 17.461], [-6.831, -8.401, 17.471], [-6.837, -5.744, 17.367], [-6.832, -3.136, 17.452], [-6.832, -0.441, 17.468], [-4.099, -11.069, 17.457], [-4.099, -8.41, 17.513], [-4.105, -5.753, 17.379], [-4.099, -3.137, 17.458], [-4.099, -0.424, 17.495], [-5.465, -9.739, 19.394], [-5.465, -7.089, 19.394], [-5.465, -4.44, 19.394], [-5.465, -1.791, 19.394], [-5.465, -12.388, 19.394], [-8.197, -9.739, 19.394], [-8.197, -7.089, 19.394], [-8.197, -4.44, 19.394], [-8.197, -1.791, 19.394], [-8.197, -12.388, 19.394], [-6.831, -11.063, 21.311], [-6.831, -8.414, 21.311], [-6.831, -5.765, 21.311], [-6.831, -3.115, 21.311], [-6.831, -0.466, 21.311], [-4.099, -11.063, 21.311], [-4.099, -8.414, 21.311], [-4.099, -5.765, 21.311], [-4.099, -3.115, 21.311], [-4.099, -0.466, 21.311]]}, "notes_on_the_results": {"warnings": ["The ceramic's highest atom, from which the height is taken, is one Al that stands 0.41 Å higher than the top of the bare face. It needn't have risen alone."]}, "run_times": ["search of a film's placings with PET-MAD (124 atoms): 62 s on 16 vCPUs (AMD EPYC).", "r²SCAN+rVV10 relaxation of a slab, 5 runs (40 to 124 atoms): 49 to 214 s each on 16 vCPUs (AMD EPYC).", "r²SCAN+rVV10 levels of a slab (124 atoms): 64 s on 16 vCPUs (AMD EPYC)."]}